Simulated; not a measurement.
{"fragment": "I", "formula": "I", "covered_by": "I*, 7 in the cell, or 5.6 a nm²", "face": "tetragonal WSi₂(112)", "about": "Part of a network of reactions for the thermal atomic layer deposition of WSi2 on itself. The slab was cut from the crystal at rev-vdW-DF2's lattice (a = 3.226, c = 7.858 Å), and is 8.4 Å thick, with its lowest 57% of atoms held and Si outermost. In rev-vdW-DF2 it had the lowest surface energy of 19 endings of 9 low-index faces that aren't polar, each in its smallest cell, at chemical potentials midway between those of the film's equilibria with its two neighbouring solids. In rev-vdW-DF2's tests of this slab with Cl, CO and an adatom, a finer k-mesh than the energies' moved an energy of adsorption by up to 0.005 eV (0.3%), a wider cell (where the site was the same) by 0.04 eV (2.4%), and more held layers by 0.09 eV (5.5%), where the percentages are of those energies' mean size. Its outer atoms shift off their symmetric places, in patterns that lie within 0.02 eV a cell of one another. The film is taken to be this form of the crystal, though it may grow in another, or be amorphous.", "method": "Plane-wave PAW DFT in our DFT code. rev-vdW-DF2 made the structures and vibrations, from starts that learned potentials proposed, and r²SCAN+rVV10, optB88-vdW and RPBE are single points on those structures. optB88-vdW is close kin to rev-vdW-DF2, so their agreement shows little. RPBE has no dispersion, so it binds large fragments too weakly, to the slab and to each other. A star marks what is adsorbed. Energies are electronic, with no zero-point energy unless they say so. PET-MAD ran with D3 dispersion. The slab is W24Si60, with its lowest 48 atoms held, in a cell of 1.24 nm² by 25 Å, with a dipole correction. Its k-mesh is 2×2 shifted for structures and 3×3 for energies, which are extrapolated from a Gaussian smearing of 0.2 eV. Each energy had a search for lower electronic states. rev-vdW-DF2's also tested for a magnet, and the other methods have spin only where it found one. In a bond or a structure the slab's atoms are marked (s) and the layer's (l), and z is from the slab's highest atom under the layer alone. Atoms count as bonded within 1.22 times the sum of their covalent radii plus 0.1 Å, and hollows of different stacking aren't told apart. Wavenumbers are with the slab held still, so by the reduced mass the stretch of a bond to one of its atoms is too low, by up to about half where that atom is much the lighter. The layer is held still too, so the stretch of a heavy atom's bond to one of its light atoms can be several times too low. The layer's copies are spectators, and whatever the equation names is added to them. Every structure has that same count, which stay whole on the slab but are arranged anew, and its energy is taken against the layer alone, as its own search arranged it, which needn't be the lowest way. What is added can squeeze the spectators into the rest of a small cell, which can cost more than on a wide face at this coverage. Only a metal atom that is added, bare or in a complex, may bond to spectators, and not if one of its ligands is their like. Any other bond to one counts as another species, and so as another step. Whether such a layer would form, or last at a process's temperature, isn't tested here.", "the_layer_alone_in_rev-vdW-DF2": {"copies_by_their_bonds": {"I to 1 Si": 6, "I to 2 Si and 1 W": 1}, "it_rebuilds_the_face": "It moves atoms of the slab by up to about 1.4 Å."}, "known_errors": ["Against 9 binding energies of H, O and small molecules on Ru, Rh and Ir, derived from measurements, the mean absolute error was 0.33 eV (29% of the mean size) in rev-vdW-DF2, 0.49 (43%) in r²SCAN+rVV10, 0.33 (29%) in optB88-vdW and 0.29 (25%) in RPBE. In rev-vdW-DF2, all of them were too strong. RPBE's error is mostly that of NH₃ and two alkanes, which it binds too weakly or not at all. In rev-vdW-DF2, 7 differences between them of over 0.2 eV (0.61 on average) were 25% off, and 100% had the right sign. So rev-vdW-DF2 missed our pass mark (0.2 eV and 25%, with differences under 50% off and 85% right in sign). Trends between faces are barely tested. No measured case had a halogen, a precursor or a large ligand, or was on Mo or a compound.", "That check is of clean faces. Among spectators only two values were checked, water's binding among O on Ru and CO's barrier to burning among O on Rh (with 0.44 of a layer, against the measured 0.5), and the mean absolute error was 0.18 eV (20% of the mean size) in rev-vdW-DF2, 0.33 (37%) in r²SCAN+rVV10, 0.18 (21%) in optB88-vdW and 0.27 (30%) in RPBE. These are too few for a pass.", "A lower arrangement may exist. A fragment that is no step's reactant has seldom had such a start.", "Of 161 random states and tops on covered faces, a search twice as long from another seed found one lower by over 0.1 eV for 29 (18%), by 1.12 eV at most, and only a higher one for 25. It found one for 1 of the 2 that had none.", "In 14 random cases with no spin in the narrower cells, VASP's r²SCAN+rVV10 gave the saddles' heights over their two ends within 0.008 eV of this program's on average (1.0% of their mean size), and 0.04 eV at worst."], "search": "The learned potential PET-MAD relaxed 118 starts, and then 64 changes to the lowest. Some were set aside, as one of the slab's atoms left its site (13 starts); it bonded to a spectator (6 starts). Another learned potential relaxed the lowest again. DFT relaxed 6 of the proposed structures.", "reaction": "I(g) → I*", "its_energy_eV": {"covered": {"rev-vdW-DF2": -1.65, "r²SCAN+rVV10": -1.72, "optB88-vdW": -1.66, "RPBE": -0.57, "range": "1.15 eV, 82% of their mean size (0.07 eV without RPBE)", "signs": "agree"}, "clean": {"rev-vdW-DF2": -2.75, "r²SCAN+rVV10": -2.84, "optB88-vdW": -2.76, "RPBE": -2.35}}, "rise_from_the_clean_face_eV": {"rev-vdW-DF2": 1.1, "r²SCAN+rVV10": 1.12, "optB88-vdW": 1.09, "RPBE": 1.78, "range": "0.69 eV, 54% of their mean size (0.03 eV without RPBE)", "signs": "agree"}, "in_rev-vdW-DF2": {"bonded": "I to 1 Si", "bonded_on_the_clean_face": "I to 1 Si", "bonds_to_the_slab_Å": {"I1–Si(s)": [2.5]}, "bader_charge_e": -0.42, "work_function_eV": {"the_layer_alone": 5.13, "with_it": 5.0}, "to_the_nearest_spectators_Å": ["I1–I(l) 3.73", "I1–I(l) 3.95", "I1–I(l) 4.09"], "structure_Å": "I1 0.00 0.00 2.24; Si(s) 0.28 0.34 -0.22; I(l) 0.12 3.73 2.23; I(l) 3.33 -2.12 2.16; I(l) -0.48 -4.06 2.39"}, "notes_on_the_results": {"doubts": ["I*, with the layer, moves an atom of the slab by about 1.45 Å, so it doesn't simply lie on the face as that was cut."]}, "run_times": ["a search for a fragment's layers with the learned potential PET-MAD (102 atoms): 2,948 s on 16 vCPUs (AMD EPYC).", "anneals by molecular dynamics, and relaxations with a learned potential, and not DFT, 2 runs (91 to 92 atoms): 108 to 115 s each on one shared H100.", "relaxations with a learned potential, and not DFT, 3 runs (91 to 92 atoms): 1 to 2 s each on one shared H100.", "rev-vdW-DF2 relaxation of a slab in our DFT code, 15 runs (91 to 92 atoms): 47 to 166 s each on 16 vCPUs (AMD EPYC, Intel Xeon).", "rev-vdW-DF2 single point on a slab in our DFT code, with a search for lower electronic states, 4 runs (91 to 92 atoms): 32 to 365 s each on 16 vCPUs (AMD EPYC, Intel Xeon).", "a search for a fragment's poses with the learned potential PET-MAD (85 atoms): 53 s on 16 vCPUs (AMD EPYC).", "a search for a fragment's poses among spectators with the learned potential PET-MAD (92 atoms): 379 s on 16 vCPUs (AMD EPYC).", "r²SCAN+rVV10 single point on a slab in our DFT code, with a search for lower electronic states, 2 runs (91 to 92 atoms): 120 to 123 s each on 16 vCPUs (AMD EPYC).", "optB88-vdW single point on a slab in our DFT code, with a search for lower electronic states, 2 runs (91 to 92 atoms): 40 to 55 s each on 16 vCPUs (AMD EPYC).", "RPBE single point on a slab in our DFT code, with a search for lower electronic states, 2 runs (91 to 92 atoms): 31 to 57 s each on 16 vCPUs (AMD EPYC).", "rev-vdW-DF2 force constants of an adsorbate by finite differences in our DFT code (92 atoms): 70 s on 16 vCPUs (AMD EPYC)."]}